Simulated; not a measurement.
{"formula": "SrLaGaO4", "space_group": "I4mm", "property": "lattice thermal conductivity", "of": {"temperature_K": 300}, "method": {"name": "the phonons' Boltzmann equation with three-phonon, four-phonon and isotope scattering, and wave-like tunnelling between branches, on forces from r²SCAN", "program": "The DFT code, phono3py 4.13 and FourPhonon 1.3, with our own scripts for the force constants", "known_error": "In our test of r²SCAN near 300 K on 7 crystals with such strongly damped phonons, it was typically a factor of 1.4 from the measured value, and mostly too low."}, "notes": ["The crystal is taken as perfectly ordered, and any mixing of its elements on one kind of site, as in a solid solution, would usually lower the conductivity, and greatly if their masses differ widely.", "The conductivity is a mean over directions, for the perfect lattice as it is at 0 K, whether or not that survives to this temperature.", "The force constants were fitted to the forces in 148 randomly displaced supercells, with Born charges found by perturbation theory with r²SCAN.", "The strongest bonds set the cubic forces' share, which says little of a loosely held atom.", "The carriers' medians are weighted by the heat that each mode carries, and that of the free path needn't be the product of the other two. These medians follow whichever modes still carry the heat, so more scattering can raise them.", "Branches are counted from the lowest at each wavevector.", "The phonons' mesh has 1,690 wavevectors, and a listed mode's share of the heat is that of all its equivalent wavevectors together. The modes nearest Γ also stand for the longer waves that the mesh misses, so their shares, and those of the lowest frequencies, depend on the mesh. The four-phonon rates are sampled at random, so the lifetime and share of a mode that is scattered mostly that way can be far off.", "Tunnelling between branches is in the conductivity, and is left out of the shares of the heat and of the medians.", "The grains' walls are taken to scatter every phonon. The values by axis within one grain have the bulk crystal's tunnelling.", "An element's sites are numbered in the order in which the structure lists them.", "Wavevectors q are in the reciprocal axes of the conventional cell.", "The remaining notes are on the crystal's structure and ground state.", "The gap in r²SCAN is typically 20 to 30% too narrow, by our tests."], "caution": "Some of these results are doubtful; see the notes after them.", "structure": {"cell": {"a": 3.849, "c": 12.575}, "sites": [["Sr", "2a", 0, 0, 0], ["La", "2a", 0, 0, 0.2836], ["Ga", "2a", 0, 0, 0.6353], ["O", "2a", 0, 0, 0.4739], ["O", "2a", 0, 0, 0.8068], ["O", "4b", 0, 0.5, 0.147]], "relaxed_in": "r²SCAN", "starting_structure": "a calculated one from the Materials Project"}, "values": {"conductivity_W_per_m_K": 4.1, "conductivity_by_axis_W_per_m_K": {"a": 4.1, "b": 4.1, "c": 4.0}, "isotopically_pure_conductivity_W_per_m_K": 4.1, "conductivity_in_100_nm_grains_W_per_m_K": 2.8, "conductivity_by_axis_within_one_100_nm_grain_W_per_m_K": {"a": 2.9, "b": 2.9, "c": 2.5}, "frequency_below_which_heat_is_carried_in_100_nm_grains_cm-1": {"50%": 88, "90%": 420}, "percent_of_heat_by_the_lowest_three_branches_in_100_nm_grains": 55, "lattice_thermal_diffusivity_mm2_per_s": 1.6, "isochoric_heat_capacity_MJ_per_m3_K": 2.59, "heat_carriers": {"median_free_path_nm": 34, "median_speed_km_per_s": 3.4, "median_lifetime_ps": 10, "percent_of_heat_capacity_that_carries_half_the_heat": 0.39}, "frequency_below_which_heat_is_carried_cm-1": {"50%": 55, "90%": 330}, "percent_of_heat_by_frequency_cm-1": {"0 to 50": 44, "50 to 100": 25, "100 to 150": 6, "150 to 200": 4, "200 to 250": 5, "250 to 300": 3, "300 to 350": 4, "350 to 400": 1, "400 to 450": 1, "450 to 500": 1, "over 500": 4}, "percent_of_heat_by_branch": {"1": 24, "2": 24, "3": 22, "4": 2, "5": 3, "6": 1, "7 to 21": 24}, "modes_that_carry_the_most_heat": [{"branch": 3, "at": "q = (1/13, 0, 1/5)", "equivalent_wavevectors": 8, "frequency_cm-1": 55, "speed_km_per_s": 6.3, "lifetime_ps": 18, "percent_of_heat": 6.4}, {"branch": 1, "at": "q = (1/13, 0, 0)", "equivalent_wavevectors": 4, "frequency_cm-1": 24, "speed_km_per_s": 3.6, "lifetime_ps": 80, "percent_of_heat": 6.2}, {"branch": 3, "at": "q = (1/13, 0, 0)", "equivalent_wavevectors": 4, "frequency_cm-1": 41, "speed_km_per_s": 6.0, "lifetime_ps": 26, "percent_of_heat": 5.7}, {"branch": 1, "at": "q = (0, 0, 1/5)", "equivalent_wavevectors": 2, "frequency_cm-1": 19, "speed_km_per_s": 3.6, "lifetime_ps": 160, "percent_of_heat": 4.2}, {"branch": 2, "at": "q = (0, 0, 1/5)", "equivalent_wavevectors": 2, "frequency_cm-1": 19, "speed_km_per_s": 3.6, "lifetime_ps": 160, "percent_of_heat": 4.2}, {"branch": 2, "at": "q = (1/13, 0, 1/5)", "equivalent_wavevectors": 8, "frequency_cm-1": 31, "speed_km_per_s": 3.4, "lifetime_ps": 26, "percent_of_heat": 2.9}, {"branch": 2, "at": "q = (1/13, 0, 0)", "equivalent_wavevectors": 4, "frequency_cm-1": 24, "speed_km_per_s": 3.5, "lifetime_ps": 34, "percent_of_heat": 2.4}, {"branch": 1, "at": "q = (1/13, 0, 1/5)", "equivalent_wavevectors": 8, "frequency_cm-1": 27, "speed_km_per_s": 3.1, "lifetime_ps": 26, "percent_of_heat": 2.3}], "heat_capacity_weighted_anharmonic_linewidth_percent_of_frequency": 5.2, "cubic_forces_at_classical_thermal_displacements_percent_of_harmonic": 13, "four_phonon_percent_of_heat_carrying_phonons_scattering": 17, "tunnelling_percent_of_conductivity": 11}, "ground_state": {"method": "r²SCAN", "program": "dft", "energy_above_hull_meV_per_atom": 0, "magnetic_order": "none"}, "notes_on_the_results": {"notes": ["The conductivity would be 21% higher without four-phonon scattering, and unchanged in the relaxation-time approximation.", "Our own correction for the longest sound waves, which phono3py's mesh samples poorly, gives 15% of the conductivity.", "Tunnelling isn't calculated again for the mean values without four-phonon scattering, with one isotope of each element and in grains, but is held at 0.43 W/(m K).", "By the fitted force constants, the lowest optical mode at Γ is 100 cm⁻¹, moving the atoms mostly perpendicular to c, with 56% of its kinetic energy on La, 27% on Sr and 13% on O (11% on O2); and the lowest mode of the waves that double the cell, at q = (1/2, 1/2, 0), is 36 cm⁻¹, moving the atoms mostly perpendicular to c, with 57% of its kinetic energy on O (34% on O2 and 15% on O3) and 42% on La. Under 40 cm⁻¹ the fit can be off by tens of cm⁻¹, and can hide a weak instability.", "At 300 K its phonons are strongly damped. Heat then also shifts their frequencies, which is left out, and can change the value by a third or more.", "A separate calculation of its harmonic spectrum, by frozen waves, found no imaginary mode at its own wavevectors."]}, "run_times": {"this_property": ["Drawing of randomly displaced supercells: 2 s on 4 vCPUs (AMD EPYC).", "r²SCAN single point, 152 runs: from 6 s (21 atoms, 12 k-points) to 25 s (35 atoms, 12 k-points) on 4 vCPUs (AMD EPYC), summing to 36 min.", "r²SCAN DFPT permittivity and Born charges with their ground state (7 atoms, 100 k-points, further k-points of its own for the field's response): 19 s on 4 vCPUs (AMD EPYC).", "phono3py and FourPhonon, phonon Boltzmann transport with three-phonon scattering and randomly sampled four-phonon processes, after a fit of force constants to given forces (7 atoms, 1,690 three-phonon q-points): 4.7 min on 16 vCPUs (Intel Xeon).", "Together these used 3.7 vCPU-hours."]}}